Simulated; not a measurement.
{"formula": "BaCaO2", "space_group": "Pnma", "property": "point defect", "of": {"defect": "O vacancy", "site": ["O", "4c", 0.1561, 0.25, 0.752]}, "method": {"name": "HSE06 supercell at one k-point, with the atoms held where r²SCAN left them after a search in PBEsol, and corrected for its size", "program": "VASP 6.6.1, with our DFT code for the band gap and the permittivities, and pydefect 0.10.1 for the correction", "known_error": "Seven anion vacancies' levels were 0.5 eV from measured ones on average."}, "notes": ["The remaining notes are on the crystal's structure and ground state.", "The gap in r²SCAN is typically 20 to 30% too narrow, by our tests."], "caution": "Some of these results are doubtful; see the notes after them.", "structure": {"cell": {"a": 6.256, "b": 3.713, "c": 12.127}, "sites": [["Ba", "4c", 0.0896, 0.25, 0.1421], ["Ca", "4c", 0.413, 0.25, 0.8926], ["O", "4c", 0.1561, 0.25, 0.752], ["O", "4c", 0.2158, 0.25, 0.4817]], "relaxed_in": "r²SCAN", "starting_structure": "a calculated one from the Materials Project"}, "values": {"host_band_gap_eV": 4.27, "stable_charges": [2, 1, 0], "further_charges_may_be_stable": true, "transition_levels": [{"charges": "+2/+1", "above_valence_band_eV": 2.38, "below_conduction_band_eV": 1.89}, {"charges": "+1/0", "above_valence_band_eV": 3.62, "below_conduction_band_eV": 0.65}]}, "ground_state": {"method": "r²SCAN", "program": "our DFT code", "energy_above_hull_meV_per_atom": 59, "magnetic_order": "none"}, "notes_on_the_results": {"notes": ["Charges from +2 to 0 were calculated, in a supercell of 64 atoms whose images lie 9.7 Å apart. There, at one mean-value k-point, away from Γ, VASP relaxed seven defect structures with PBEsol, and then, with r²SCAN, the best at each charge that the defect held. A relaxation stops, often at its first step in the second functional, once it is predicted to gain under 4 meV more in the first or 8 meV in the second, and that gain is counted. One that runs out of steps may have up to 50 meV left. The size correction (after Kumagai and Oba) uses a static permittivity of 15.0 to 18.8 by axis. Of two sites it is on the one that is lowest at a charge of +2, by 0.79 eV in PBEsol. Its other charges were started only there, and on another site its levels may differ.", "VASP then ran HSE06 on three of the defect's structures and on the perfect cell, with the atoms held. Those are the states that were stable in r²SCAN or might become so, and the hybrid hasn't tested any other charge. The valence-band top is the perfect cell's highest level, moved by r²SCAN's step from its k-point to the true top, and the gap of 4.3 eV is HSE06's by our DFT code.", "As the Fermi level rises through the gap, the defect's charge goes from +2 to +1, then 0. (+2/+1) lies 2.38 eV above the valence-band top and 1.89 eV below the conduction-band bottom. (+1/0) lies 3.62 eV above the valence-band top and 0.65 eV below the conduction-band bottom. No negative state was found to be stable in the gap.", "Counting from the valence-band top, the study from r²SCAN's energies, in the same gap, has (+2/+1) at 2.34 eV; (+1/0) at 3.66 eV.", "At a charge of +2, its 2 nearest Ca (at first 2.33 Å away) move about 0.25 Å outwards, and its 4 nearest Ba (at first 2.73 to 2.78 Å away) move about 0.2 Å outwards. At a charge of +1, with one unpaired electron and 78% of the atoms' spin on four Ba and two Ca, its 2 nearest Ca (at first 2.33 Å away) move about 0.1 Å outwards, and its 4 nearest Ba (at first 2.73 to 2.78 Å away) move about 0.1 Å outwards. At a charge of 0, its 2 nearest Ca (at first 2.33 Å away) move about 0.1 Å outwards, and its 4 nearest Ba (at first 2.73 to 2.78 Å away) move about 0.1 Å outwards.", "No run was made at a negative charge, since the search stops where PBEsol shows no level of the defect's own for more electrons, so such a state isn't ruled out.", "HSE06 often makes so wide a gap too narrow, by a few tenths of an eV or, in the widest, by over 2 eV, so levels may lie further from one edge or both than is given, and one just inside the true gap may be missed."]}, "run_times": {"this_property": ["Our DFT code, r²SCAN single point (16 atoms, 30 k-points): 11 s on 4 vCPUs (AMD EPYC).", "Our DFT code, HSE06 single point with band energies (16 atoms, 30 k-points, bands at 1 k-point): 40 s on 16 vCPUs (AMD EPYC).", "Our DFT code, r²SCAN single point with band energies (16 atoms, 64 k-points, bands at 4 k-points): 14 s on 4 vCPUs (AMD EPYC).", "Our DFT code, r²SCAN DFPT Γ-point phonons, permittivity and Born charges with their ground state (16 atoms, 30 k-points, further k-points of its own for the field's response): 34 s on 16 vCPUs (AMD EPYC).", "pydefect, finite-size charge corrections, 9 runs: 2 to 3 s each on 4 vCPUs (AMD EPYC), summing to 23 s.", "Its runs, timed or not, include those on the perfect crystal, and the semilocal search for the defect's structures."]}}